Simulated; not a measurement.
{"kind": "the pinning of a ferroelectric domain wall by a point defect", "material": "HfO₂", "phase": "the polar orthorhombic phase (Pca2₁), with its long axis a, its polar and spacer layers of oxygen stacked along b, and its polar axis c. Its non-polar parent is taken as the cubic fluorite", "condition": "on its own relaxed lattice", "wall": "180° wall on (010), with the tetragonal pattern kept and the polar layers in register", "domains": "B is A under the operation (−a,b,−c) about a cation's site of the cubic fluorite. The tetragonal pattern is the oxygen columns' alternating shift along a.", "route": "As the wall moves, each oxygen stays within its own tetrahedron of cations.", "defect": "La in place of Hf paired with a vacancy of O, with a charge of +1", "site": "at (0, 0, 0) and (−0.25, −0.25, 0.25) of the non-polar parent's cell. The oxygen's site has 3 cation neighbours in A and 3 in B", "method": "Plane-wave PAW DFT at 0 K, with no applied field and no zero-point energy, in our DFT code, whose builds are named with the runs below. The main method is r²SCAN+rVV10, on whose forces the structures were relaxed. The periodic cell has 216 sites and two walls, and is 45 Å long. Its vectors are held at the clean cell's, midway through a step. The defect repeats every 7.3 Å along the wall, one to 53 Å², and every energy is for that area. A uniform background balances its charge, with no correction. Its images make a charged sheet, whose field can attract a wall that is more polarisable than a domain. One wall was put at 4 places, 5.0 Å apart. At each, the defect began on its own site, wherever the switching had carried that, and its diffusion wasn't searched. Deep in a domain the defect lies 13.2 Å or more from either wall. Each time DFT relaxed it, the learned potential PET-MAD then relaxed 11 shaken copies, and DFT tried the lowest other forms that it found, and those from the wall's other places, if any. PET-MAD also relaxed up to 22 starts each time with one nearby oxygen moved by about 1 Å. DFT tried up to three low forms from those, and any like forms from the other places, short of a hop, which lowered none of the structures. Switching carries one part of the defect along, and a wall that leaves it behind wasn't calculated. A wall's stated distance leaves out any slide or lean of under a fifth of a step. At its lowest place, the host's moves and any empty site count from a clean cell whose wall lies only about there, which can shift them by 0.1 Å or more. A climbing elastic band joins each place to the next. It began on the clean wall's path, and on another too where PET-MAD found a lower one from other orders of the moving rows. The values in r²SCAN, PBEsol, LDA and HSE06 are single points on the main method's structures, stretched to each one's own lattice, which tend to agree better than separate relaxations would. At this wall the LDA can favour the form halfway through a step, where it usually has no point. So its barriers, which count from a band's ends, can lie far under its highest climbs, as they did by 21 to 69% in three alloys that are rich in Zr. Our DFT code's energies are on a shifted 2×2×1 k-mesh, at a cutoff of 540 eV (510 in HSE06). Its search for lower electronic states was on for each of those points, which were closed shells, without spin.", "numerical_checks": "For 55 cases in AlN, GaN and ZnO, a cell of 1.5 or 2 times the area, with longer columns, changed 54 bindings by 0.012 eV on average (7% of their mean size, and 0.15 eV at most, though some under 0.04 eV rose by half or more), and one by 0.22 eV, or 46% (GaN's N vacancy with a charge of +3, which took another form in the wider cell). But the barrier through the defect, less the clean wall's, fell in 46 of the 47 that have one, on average by about 100% of its mean size, and in nine enough to change its sign. For three defects in PbTiO₃, at 2.25 times the area, those two changes were 27% and 87%. For six at HfO₂'s Pbca wall, at twice the area, they were 7% and 104%, and for a charged vacancy the second changed sign. At another of HfO₂'s (010) walls three bindings fell by 8 to 38%, most for a charged vacancy that had held the wall partway through a step. So barriers, and such bindings, hold only for the cell that is named. Other walls of fluorites, and the niobates, hadn't been compared so. In 16 cases VASP's bindings on the same structures differed by 4% on average. Three times as many shaken copies changed none of 15 defects in AlN, HfO₂ and PbTiO₃ by over 1 meV, but shakes can miss a lower form altogether. Only fluorites can have had such starts, and the method says if they did. ", "lab_check": "No measured wall energy, barrier or binding energy was found for HfO₂ or ZrO₂, so these values are unchecked. Of the first twelve 180° walls calculated in Hf₀.₅Zr₀.₅O₂, the main method's lowest is the one that is locally Pbca, which is the one that has been imaged (PMC8814215). That is a weak test, since earlier calculations agree. A preprint's line scans find more La at two of HfO₂'s walls than in the domains (arXiv:2603.15041), and our mark, set beforehand, was that La paired with a vacancy binds by over 0.05 eV at more than half of the walls. It does so at four of the six that were calculated, one of them by only 0.07 eV, and the other two give no binding, since the vacancy hops. That too is weak, as it tests only a sign, and our rule for telling a hop was settled after those runs.", "doubts": ["Some of these results are doubtful; see the notes after them."], "frame": "The wall lies in the xy plane, with the domain A above it and B below, and a step moves it upwards, so that B grows. From the non-polar parent, A's cations are shifted against its anions towards +x, and B's towards −x, and at a 90° wall both towards +z as well. A row is a line of atoms along x.", "energy_deep_in_B_less_that_deep_in_A_eV": {"r²SCAN+rVV10": 0.495, "r²SCAN": 0.457, "PBEsol": 0.407, "LDA": 0.44, "HSE06": 0.359}, "clean_wall's_barrier_eV": {"r²SCAN+rVV10": 0.264, "r²SCAN": 0.282, "PBEsol": 0.234, "LDA": 0.191, "HSE06": 0.254}, "as_the_wall_passes": {"states": ["defect deep in A", "wall 8.2 Å below the pair's middle", "top of band 1", "wall 1.9 Å below the pair's middle", "top of band 2", "wall 1.3 Å below the pair's middle, after a hop", "defect deep in B"], "energies_eV": {"r²SCAN+rVV10": [0.0, -0.105, -0.099, -1.025, -0.982, -1.022, 0.495], "r²SCAN": [0.0, -0.106, -0.101, -0.931, -0.903, -0.978, 0.457], "PBEsol": [0.0, -0.101, -0.097, -0.983, -0.93, -0.978, 0.407], "LDA": [0.0, -0.102, -0.1, -1.119, -1.048, -1.064, 0.44], "HSE06": [0.0, -0.113, -0.119, -0.972, -0.945, -1.049, 0.359]}}, "in_r²SCAN+rVV10": {"clean_wall_energy_mJ_per_m2": 420, "single_domain": {"lattice_Å": {"a": 5.231, "b": 5.018, "c": 5.043}, "change_of_polarisation_as_the_wall_passes_by_Berry_phases_µC_per_cm2": 108.0}, "deep_in_A": {"La in place of Hf": {"distances_to_the_nearest_counter_ions_Å": [2.26, 2.37, 2.38, 2.38, 2.42, 2.45, 2.82, 3.22], "Bader_charge": 2.11}, "a vacancy of O": {"distances_of_the_nearest_counter_ions_from_the_empty_site_Å": [1.84, 2.32, 2.34, 3.28]}, "from_the_first_part_to_the_second_Å": [0.71, -0.71, -1.54], "furthest_move_of_a_host_atom": "O, by 0.35 Å"}, "deep_in_B": {"La in place of Hf": {"distances_to_the_nearest_counter_ions_Å": [2.29, 2.3, 2.34, 2.36, 2.38, 2.42, 2.63, 3.62], "Bader_charge": 2.13}, "a vacancy of O": {"distances_of_the_nearest_counter_ions_from_the_empty_site_Å": [1.98, 2.29, 2.45, 3.3]}, "from_the_first_part_to_the_second_Å": [1.71, -0.53, -0.83], "furthest_move_of_a_host_atom": "O, by 0.59 Å"}, "at_the_lowest_of_the_wall's_places": {"La in place of Hf": {"distances_to_the_nearest_counter_ions_Å": [2.27, 2.36, 2.38, 2.4, 2.41, 2.45, 2.54, 3.4], "Bader_charge": 2.13}, "a vacancy of O": {"distances_of_the_nearest_counter_ions_from_the_empty_site_Å": [1.84, 2.33, 2.4, 2.94]}, "from_the_first_part_to_the_second_Å": [0.88, -0.88, -1.36], "furthest_move_of_a_host_atom": "O, by 0.42 Å"}}, "from_the_last_filled_level_to_the_first_empty_one_on_the_k-mesh_deep_in_A_deep_in_B_and_at_the_lowest_place_eV": {"about": "The charged sheet bends the bands across this cell, which can narrow these by 1 eV or more, and in a squat cell its images can widen them. So they're neither the crystal's gap nor a lone defect's level.", "r²SCAN+rVV10": [3.06, 3.39, 3.61], "HSE06": [4.02, 4.4, 4.62], "with_the_walls_and_no_defect": {"r²SCAN+rVV10": 4.94, "HSE06": 6.09}}, "structure_in_r²SCAN+rVV10": {"about": "The atoms within 3.9 Å of the first-named part of the defect at the lowest of the wall's places, in Å from it.", "atoms": ["La 0.000 0.000 0.000", "O -1.361 -1.283 1.294", "O -1.594 1.205 -1.258", "O 1.304 -1.517 1.289", "O 1.358 1.285 1.512", "O -1.259 1.411 1.487", "O 1.155 1.701 -1.327", "O -1.535 -1.534 -1.319", "O 0.892 -3.148 -0.920", "Hf -2.474 2.520 0.215", "Hf 2.496 -0.162 2.576", "Hf 2.566 2.507 0.185", "Hf -0.027 -2.487 2.597", "Hf -2.544 -0.176 2.589", "Hf 2.504 0.188 -2.645", "O 0.696 -0.705 3.528", "Hf -0.232 -2.671 -2.514", "Hf -2.639 -0.008 -2.568", "Hf -2.478 -2.724 0.185", "Hf -0.283 2.776 -2.427", "Hf 2.569 -2.711 0.215", "Hf 0.009 2.749 2.540", "O 3.200 -1.485 -1.341", "O 1.159 -1.385 -3.322"]}, "notes_on_the_results": {"doubts": ["In 1 of the 7 states, which are marked below, an atom has entered the vacancy's cage of counter-ions or gone over halfway to its site, or lies over 1.8 Å off the clean wall's path. Their energies include that hop, so no binding, barrier or difference between the domains is given that would rest on them.", "Deep in B the search also found a form that is 0.54 eV lower in r²SCAN+rVV10. It isn't counted, since an atom had hopped or too much of the host had moved, so the form that is counted is only metastable.", "At 2 of its places the flat wall was no minimum, and all or part of it moved with no barrier."]}, "run_times": ["r²SCAN+rVV10 relaxation of the unit cell in our DFT code, with starts or steps proposed by the learned potential PET-MAD, and its Berry phases (12 atoms): 73 s on 8 vCPUs (AMD EPYC).", "r²SCAN+rVV10 relaxations and elastic bands of a clean wall in our DFT code, with starts or steps proposed by the learned potential PET-MAD (108 atoms): 2,751 s on 8 vCPUs (AMD EPYC).", "r²SCAN+rVV10 single points in our DFT code, with a search for lower electronic states (108 atoms): 905 s on 8 vCPUs (AMD EPYC).", "r²SCAN+rVV10 relaxations and elastic bands of the clean wall in the defect's cell, in our DFT code, with starts or steps proposed by the learned potential PET-MAD (216 atoms): 2,625 s on 32 vCPUs (AMD EPYC).", "r²SCAN+rVV10 relaxations of the defect with the wall at one place, in our DFT code, with starts or steps proposed by the learned potential PET-MAD, 6 runs (215 atoms): 500 to 881 s each on 16 vCPUs (AMD EPYC).", "r²SCAN+rVV10 relaxations in our DFT code, where the defect's forms at the wall's places differed, from each other's (215 atoms): 2,550 s on 16 vCPUs (AMD EPYC).", "a search by the learned potential PET-MAD for forms of the defect with one anion moved far, and r²SCAN+rVV10 relaxations in our DFT code of any low ones, 6 runs (215 atoms): 232 to 1,455 s each on 16 vCPUs (AMD EPYC, Intel Xeon).", "r²SCAN+rVV10 elastic bands of one step of the wall, in our DFT code, with starts or steps proposed by the learned potential PET-MAD, 2 runs (215 atoms): 1,618 to 3,496 s each on 16 vCPUs (AMD EPYC).", "r²SCAN+rVV10 single points in our DFT code, with a search for lower electronic states, 2 runs (215 to 216 atoms): 1,195 to 4,268 s each on 16 vCPUs (AMD EPYC, Intel Xeon).", "r²SCAN relaxation of the unit cell in our DFT code, with starts or steps proposed by the learned potential PET-MAD, and its Berry phases (12 atoms): 61 s on 8 vCPUs (AMD EPYC).", "r²SCAN single points in our DFT code, with a search for lower electronic states, 2 runs (215 to 216 atoms): 1,281 to 2,359 s each on 16 vCPUs (AMD EPYC, Intel Xeon).", "PBEsol relaxation of the unit cell in our DFT code, with starts or steps proposed by the learned potential PET-MAD, and its Berry phases (12 atoms): 63 s on 8 vCPUs (AMD EPYC).", "PBEsol single points in our DFT code, with a search for lower electronic states, 2 runs (215 to 216 atoms): 302 to 627 s each on 16 vCPUs (AMD EPYC, Intel Xeon).", "LDA relaxation of the unit cell in our DFT code, with starts or steps proposed by the learned potential PET-MAD, and its Berry phases (12 atoms): 55 s on 8 vCPUs (AMD EPYC).", "LDA single points in our DFT code, with a search for lower electronic states, 2 runs (215 to 216 atoms): 310 to 1,141 s each on 16 vCPUs (AMD EPYC, Intel Xeon).", "HSE06 relaxation of the unit cell in our DFT code, with starts or steps proposed by the learned potential PET-MAD (12 atoms): 63 s on 8 vCPUs (AMD EPYC).", "HSE06 single points in our DFT code, with a search for lower electronic states (216 atoms): 168 s on one H200.", "HSE06 single points in our DFT code, with a search for lower electronic states (215 atoms): 17,762 s on 32 vCPUs (Intel Xeon)."]}